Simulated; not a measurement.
{"formula": "Dy5Tl3", "space_group": "I4/mcm", "property": "optical response and colour of a metal", "method": {"name": "r²SCAN", "program": "our DFT code", "known_error": "In our tests on 21 metals, its reflectance near 633 nm missed the measured one by 4 percentage points in the median, but by 19 to 28 in copper, TiN and AuAl₂, and in an earlier test by 38 in VN."}, "notes": ["The spectrum is that of independent particles, without local fields or spin–orbit coupling. The free electrons' damping isn't calculated, but taken as 0.1 eV. The transitions between bands are smeared by 0.1 eV, and their lifetimes, which would smooth peaks and dips, are left out.", "A reflectance is a flat surface's at normal incidence, and the colour is that of its mirror reflection in daylight. They and ε are means over polarisations. The film is free-standing and has that mean ε, and the sunlight is AM1.5G. The sphere is far smaller than the wavelength, and a value for a range is a mean over photon energy. The dip is the lowest clear local minimum from 390 to 750 nm, and its place is only rough.", "The 4f electrons of Dy are held in the core, so every transition from or to them is missing.", "The lowest plasmon is taken as the first energy at which ε₁ rises through zero with an ε₂ under 2, or under 5 if that zero is sharp. The strongest peak of energy loss can lie far higher. Over 8 eV ε₁ often grazes zero, so the plasmon can be many eV wide, and another zero could have counted. Its energy hasn't been tested against measurement.", "The remaining notes are on the crystal's structure and ground state.", "Dy is calculated as trivalent, with its 4f electrons held in the core, so their moment and levels are left out. Its PAW file is pslibrary's, regenerated with an added f projector that was set by agreement with VASP.", "The ground state's values with spin–orbit coupling are our DFT code's without it, plus the changes that VASP finds in r²SCAN, since our DFT code can't add it with our PAW files that hold 4f electrons in the core."], "values": {"unscreened_plasma_energy_of_free_electrons_eV": 1.38, "polarisation_of_plasmon_and_onset": "none, as they are those of the mean ε", "lowest_plasmon_eV": 11.77, "interband_onset_eV": null, "reflectance_percent": {"450 nm": 33, "550 nm": 41, "633 nm": 53, "650 nm": 54}, "permittivity_at_633_nm": {"ε1": -3.4, "ε2": 11}, "dip_in_reflectance": {"wavelength_nm": 480, "reflectance_percent": 31}, "interband_ε2": {"0.5 eV": 58, "0.75 eV": 42, "1 eV": 38, "1.25 eV": 32, "1.5 eV": 22, "2 eV": 11, "3 eV": 9.3, "5 eV": 8.6}, "plasmonic_quality_−ε1/ε2_at_633_nm": 0.3, "colour_CIELAB": {"L*": 71, "a*": 10, "b*": 12, "C*": 15}, "sunlight_absorbed_by_an_opaque_piece_percent": 47, "daylight_through_a_10_nm_film_percent": 44, "width_of_hyperbolic_range_eV": 0.0, "absorption_of_a_small_sphere_in_water_um2_per_um3": {"400 to 700 nm": 21, "700 to 1350 nm": 5.8}, "mean_interband_ε2_from_800_to_2500_nm": 37}, "structure": {"cell": {"a": 8.013, "c": 14.272}, "sites": [["Dy", "4c", 0, 0, 0], ["Dy", "16l", 0.1615, 0.6615, 0.1508], ["Tl", "4a", 0, 0, 0.25], ["Tl", "8h", 0.3656, 0.8656, 0]], "relaxed_in": "r²SCAN", "starting_structure": "a calculated one from the Materials Project"}, "ground_state": {"method": "r²SCAN", "program": "our DFT code", "energy_above_hull_meV_per_atom": 31, "magnetic_order_without_4f_moments": "none"}, "notes_on_the_results": {"notes": ["The free electrons' plasma energy is 1.38 eV (1.3 across c and 1.5 along c). The mean ε₁ first rises through zero at 2.33 eV, but with an ε₂ of 7.7 that is too damped to count as a plasmon. The lowest zero that is sharp, or has little loss, is the plasmon at 11.77 eV.", "Up to 8 eV, the mean ε₂ of the transitions between bands has a local peak of 11 at 4.1 eV. It is already over 1 at 0.3 eV, the lowest energy that is looked at, so no onset is given. A clear window, in which it stays under 1 just above the plasmon, is looked for only where the plasmon lies under 5 eV.", "At 633 nm, depending on the polarisation, it reflects 55% across c and 50% along c, a contrast of 5 points.", "Between 0.5 and 5 eV, a small sphere of it in water absorbs with its most prominent peak at 2.24 eV, where its cross-section for each volume is 29 μm² per μm³ and ε is −1.2 + 6.1i for the polarisation that absorbs most. By 5 eV that cross-section has risen further, to 62. The sphere's plasmon needs ε₁ near −3.5 and a small ε₂.", "From 1.05 eV to 1.37 eV, ε₁ is negative for one polarisation and positive for another, and that is the widest of several such stretches. But to count as hyperbolic it has to be larger in size than ε₂ in both, and no such range is 0.05 eV wide. Within that stretch it comes nearest at 1.23 eV, where ε is −7.0 + 33i across c and 7.1 + 32i along c.", "The remaining notes are on the crystal's structure and ground state.", "Another structure of this formula, one built by analogy with a form of Sc₅Ga₃, in space group P-1, lies 21 meV per atom below the crystal.", "Its lanthanide's own metal may have a lower magnetic order or stacking than we have counted, which could raise the energy above the hull slightly.", "In r²SCAN the crystal came out without moments, but a metal with much Dy can have a lower state with weak 5d moments, as the element has. Its formation energy, and any height above the hull, would then be slightly too high."]}, "run_times": {"this_property": ["Our DFT code, r²SCAN single point with independent-particle optics (16 atoms, 147 k-points, 269 bands, k·p interpolation between the k-points): 2.4 min on 4 vCPUs (AMD EPYC)."]}}